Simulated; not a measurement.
{"formula": "ZnO", "space_group": "F-43m", "property": "point defect", "of": {"defect": "interstitial H"}, "method": {"name": "HSE06 supercell at one k-point, with the atoms held where r²SCAN left them after a search in PBEsol, and corrected for its size", "program": "VASP 6.6.1, with our DFT code for the band gap and the permittivities, and pydefect 0.10.1 for the correction", "known_error": "Hydrogen's levels were 0.09 eV from measured ones on average in eight semiconductors."}, "notes": ["Charges from +1 to −1 were calculated, in a supercell of 54 atoms whose images lie 9.7 Å apart. There, at one mean-value k-point, away from Γ, VASP relaxed twelve defect structures with PBEsol, and then, with r²SCAN, the best at each charge that the defect held. A relaxation stops, often at its first step in the second functional, once it is predicted to gain under 4 meV more in the first or 8 meV in the second, and that gain is counted. One that runs out of steps may have up to 50 meV left. The size correction (after Kumagai and Oba) uses a static permittivity of 9.3.", "Only the nearest neighbours are listed, so longer bonds may be left out.", "The remaining notes are on the crystal's structure and ground state.", "A real form can lie above another if it is made at high pressure or temperature. DFT can also misrank two forms, as r²SCAN puts rutile above anatase, and hcp Co above bcc.", "The gap of an oxide of Zn, Cd, In or tetravalent Sn in r²SCAN is often half the real one."], "caution": "Some of these results are doubtful; see the notes after them.", "values": {"host_band_gap_eV": 2.4, "stable_charges": [1, 0], "transition_levels": [{"charges": "+1/0", "above_valence_band_eV": 2.37, "below_conduction_band_eV": 0.03, "kind": "shallow donor"}]}, "measured": ["Measured on ZnO (P63mc): defect level below the conduction band 30 meV, or 0.03 eV (for H, donor, interstitial, EPR).", "Measured on ZnO (P63mc): defect level below the conduction band 30 meV (for H, donor, interstitial, EPR).", "Measured on ZnO (P63mc): defect level below the conduction band 53 meV (for H, donor, bond-centred interstitial).", "Measured on ZnO (P63mc): defect level below the conduction band 0.05 eV (for H, donor, interstitial)."], "structure": {"cell": {"a": 4.553}, "sites": [["Zn", "4a", 0, 0, 0], ["O", "4c", 0.25, 0.25, 0.25]], "relaxed_in": "r²SCAN", "starting_structure": "a calculated one from the Materials Project"}, "ground_state": {"method": "r²SCAN", "program": "our DFT code", "energy_above_hull_meV_per_atom": 9, "magnetic_order": "none"}, "notes_on_the_results": {"notes": ["VASP then ran HSE06 on two of the defect's structures and on the perfect cell, with the atoms held. Those are the states that were stable in r²SCAN or might become so, and the hybrid hasn't tested any other charge. The valence-band top is the perfect cell's highest level, moved by r²SCAN's step from its k-point to the true top, and the gap of 2.4 eV is HSE06's by our DFT code.", "As the Fermi level rises through the gap, the defect's charge goes from +1 to 0. (+1/0) is shallow: no deeper state of its electron was found, and a hydrogen-like model with a calculated band mass of 0.19 free-electron masses binds it by roughly 0.031 eV. No negative state was found to be stable in the gap.", "Counting from the valence-band top, the study from r²SCAN's energies, in the same gap, has (+1/0) shallow, about 0.031 eV from the conduction-band bottom by a hydrogen-like model.", "At a charge of +1, it has 1 O at 0.98 Å.", "In HSE06 some of the charge is in a band at a charge of 0, so that state is left out.", "These further numbers aren't settled. A state at a charge of 0 isn't counted, since some of the charge is in a band. If it is counted, then by HSE06's own states, at +1 and 0, (+1/0) lies 0.76 eV inside the conduction band. The energy of so spread an electron depends on the cell. At its one k-point, the perfect crystal's lowest empty level lies 1.24 eV above the conduction-band bottom, and the electron gains up to 0.21 eV by exchange with itself.", "A shallow level's depth isn't the hybrid's own, since the model takes its mass and permittivity from the study in r²SCAN. HSE06 often makes so wide a gap too narrow, by a few tenths of an eV or, in the widest, by over 2 eV, so levels may lie further from one edge or both than is given, and one just inside the true gap may be missed.", "The remaining notes are on the crystal's structure and ground state.", "The crystal lies 9 meV per atom above another structure of this formula, a measured one (COD 2300450) in space group P6_3mc."]}, "run_times": {"this_property": ["Our DFT code, r²SCAN single point (2 atoms, 7×7×7 k-mesh): 4 s on 4 vCPUs (AMD EPYC).", "Our DFT code, HSE06 single point (2 atoms, 9×9×9 k-mesh): 6 s on 16 vCPUs (AMD EPYC).", "Our DFT code, r²SCAN single point with band energies (2 atoms, 9×9×9 k-mesh, bands at 4 k-points): 6 s on 4 vCPUs (Intel Xeon).", "Our DFT code, r²SCAN DFPT Γ-point phonons, permittivity and Born charges with their ground state (2 atoms, 10×10×10 k-mesh, further k-points of its own for the field's response): 13 s on 4 vCPUs (AMD EPYC).", "pydefect, finite-size charge corrections, 13 runs: 1 to 2 s each on 4 vCPUs (AMD EPYC), summing to 21 s.", "Its runs, timed or not, include those on the perfect crystal, and the semilocal search for the defect's structures."]}}